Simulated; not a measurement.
{"formula": "Al2CS", "space_group": "P-4m2", "property": "self-trapping of a carrier as a small polaron", "of": {"carrier": "electron"}, "method": {"name": "r²SCAN supercell at one k-point, searched from several distortions in PBEsol, with the carrier's self-interaction avoided by taking its energy from an orbital of the distorted, neutral cell and its forces from a run with a twentieth of it", "program": "VASP 6.6.1, with our DFT code for the permittivities", "known_error": "In 34 cases in oxides and halides, of which only three were free holes, it agreed with measurement on whether a carrier traps itself."}, "notes": ["A starting distortion around a single atom was calculated for Al, and for no other element."], "caution": "The crystal's structure or ground state is in some doubt; see the notes after the results.", "structure": {"cell": {"a": 3.443, "c": 5.131}, "sites": [["Al", "2g", 0, 0.5, 0.1885], ["C", "1a", 0, 0, 0], ["S", "1c", 0.5, 0.5, 0.5]], "relaxed_in": "r²SCAN", "starting_structure": "a calculated one from the Open Quantum Materials Database"}, "values": {"trapping_energy_eV": 0.0}, "ground_state": {"method": "r²SCAN", "program": "our DFT code", "energy_above_hull_meV_per_atom": 48, "magnetic_order": "none"}, "notes_on_the_results": {"notes": ["The supercell has 64 atoms, and its images lie 10.3 Å apart. In that cell, at one mean-value k-point, away from Γ, VASP relaxed two starting distortions with PBEsol, in which none bound the electron, and then the likeliest of them with r²SCAN. In r²SCAN, at that k-point, the undistorted cell's lowest empty orbital is 65% on Al, 21% on S and 15% on C, counting only what lies within spheres about the atoms, which would miss much of it if it is s-like.", "No self-trapped electron was found. From the likeliest starting structure it spread too far to count as localised in both functionals, even when the forces that it exerts on the atoms were artificially increased. So the trapping energy is given as 0. A large polaron, wider than the cell, isn't ruled out.", "The remaining notes are on the crystal's structure and ground state.", "The crystal lies 48 meV per atom above another structure of this formula, one from OQMD in space group I-42d.", "At its size, the gap in r²SCAN is typically 20 to 40% too narrow, by our tests, and can be under half the real one."]}, "run_times": {"this_property": ["Our DFT code, r²SCAN single point (4 atoms, 150 k-points): 5 s on 4 vCPUs (Intel Xeon).", "Our DFT code, r²SCAN DFPT Γ-point phonons, permittivity and Born charges with their ground state (4 atoms, 256 k-points, further k-points of its own for the field's response): 20 s on 4 vCPUs (AMD EPYC)."]}}